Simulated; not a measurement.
{"material": "HfO2 with Sn on 12.5% of the cation sites, stress-free", "series": ["HfO2 with 4 X on cation sites, in a cell of 32 formula units, stress-free: the element X changes", "Fluorite oxides with 4 Sn on cation sites, in a cell of 32 formula units, stress-free: the host changes", "HfO2 with n Sn on cation sites, in a cell of 32 formula units, stress-free: the number n changes"], "method": "Plane-wave PAW DFT in our DFT code, with static nuclei, in a neutral periodic cell of 32 formula units, Hf28Sn4O64. Structures were searched with the learned potential PET-MAD, which also proposed the steps, and relaxed on r²SCAN+rVV10's forces at the k-point (¼, ¼, ¼). Values in r²SCAN, PBEsol and LDA are each relaxed again in that functional, on its own lattice, and HSE06's are single points on the r²SCAN+rVV10 structures. Energies, gaps and charges are taken on four k-points that include Γ, after a search for lower electronic states, which also tries spin in the main method, and in the others if the gap is narrow. A gap is between the last filled and the first empty level there, a defect's included. The smooth cutoff is centred at 570 eV, or 510 eV in HSE06. The cell's edges are free and its angles held. The polar phase's long axis is a, its polar and spacer layers alternate along b, and its polar axis is c. Space groups are those of the pure oxides. The starting state was tested for a plateau by relaxing its atoms further, towards 0.001 eV/Å, and then its cell if they moved, and any fall of over 0.5 meV per formula unit was kept. The reversed states and any minimum on a route weren't tested so. The cations are in one fixed quasi-random arrangement. Coordinations are Hoppe's effective ones, with their weighted bond lengths. The dopants' and vacancies' sites aren't searched again in the reversed state, so it can differ in energy. Uniform reversal is a climbing elastic band on which the rows of anions along c are held in step, as is the ions' net shift along a and b. The atoms are otherwise free. A barrier is its top over the starting state. That top wasn't tested for a second unstable direction, so a lower way may lie beside it. The polarisation is half the charge that a reversal moves along c, by Berry phases. Those phases, and the images' and the reversed state's energies, are at (¼, ¼, ¼). The steepest slope is the field along c at which the band's own path would run downhill throughout. Nothing is relaxed in a field, so it only estimates the intrinsic coercive field. Real films switch by nuclei and moving walls, at lower fields. The free path holds no atoms, and its barrier depends on the cell's size. It was searched with PET-MAD, on which its way between the saddles rests. The other methods have only the saddle that is highest in the main one.", "known_errors": ["The checks against measurements give mean differences, for r²SCAN+rVV10 unless another method is named. Our marks were set beforehand. A value's is in brackets, and changes between compositions or stresses have to be within 50% of their size, with 80% going the right way.", "The polarisation by the tetragonal route, against spontaneous ones inferred from Y-doped HfO2 films: 12% off on 3 values (mark 20%). This met our marks.", "That polarisation, against √3 times the remanent one of (111) HfO2 films with Ce, Y or Zr: 2.1 times as large on 5 values (mark 20%); the changes are 46% off; 2 of 2 go the right way. This missed our marks. A remanent value counts only the part of a film that is polar and switches.", "The steepest slope of a uniform reversal's energy against its polarisation, on the route where it's least, against the coercive fields along c of (111) HfO2 films with Ce, Y or Zr: 7.7 times as large on 5 values (mark 50%). This missed our marks. Films switch by nuclei and moving walls.", "Barriers have no measured values. Other dopants weren't checked, nor the effects of vacancies or strain.", "VASP's r²SCAN+rVV10 differs by 4% on 22 barriers (of 74 meV per formula unit on average).", "In undoped crystals, on 24 barriers (of 106 meV per formula unit on average), the differences from the RPA are 5% for r²SCAN+rVV10, 7% for r²SCAN, 5% for PBEsol, 9% for LDA and 12% for HSE06.", "The free path is searched twice, the second time harder, and the lower sound one is kept. ", "Our DFT code warns that the Berry phases' mesh is coarse, but 2×2×4 k-points changed 15 polarisations by 0.3% at most.", "Another quasi-random arrangement of the dopants changed 48 uniform barriers by 11% on average, and 37 meV per formula unit at most."], "doubts": ["Some of these results are doubtful; see the notes after them."], "starting_state": {"r²SCAN+rVV10": {"a_b_c_A": [5.241, 5.013, 5.049], "volume_per_cation_site_A3": 33.16, "by_element": {"Sn": {"coordination": 6.5, "bond_A": 2.114, "bader_charge_e": 2.6}, "Hf": {"coordination": 6.8, "bond_A": 2.131, "bader_charge_e": 2.73}, "O": {"coordination": 3.4, "bond_A": 2.128, "bader_charge_e": -1.36}}, "mean_anion_shifts_from_fluorite_A": {"tetragonal_along_a": 0.358, "polar_along_c": 0.273, "antipolar_along_c": 0.287}}, "gap_eV": {"r²SCAN+rVV10": 4.43, "HSE06": 5.52}}, "uniform_reversal": {"by the tetragonal structure": {"motion": "The threefold oxygens go back through their fluorite sites, and the same layers end polar.", "barrier_meV_per_formula_unit": {"r²SCAN+rVV10": 78.3, "r²SCAN": 75.1, "PBEsol": 70.3, "LDA": 71.1, "HSE06": 69.1}, "polarisation_uC_per_cm2": {"r²SCAN+rVV10": 51.0, "r²SCAN": 47.7, "PBEsol": 51.0, "LDA": 54.1}, "steepest_slope_as_a_field_there_and_back_MV_per_cm": {"r²SCAN+rVV10": [15.4, 15.1], "PBEsol": [14.8, 14.8], "LDA": [15.8, 16.4]}, "reversed_state's_energy_meV_per_formula_unit": {"r²SCAN+rVV10": 0.2, "r²SCAN": 0.7, "PBEsol": 0.0, "LDA": -0.3}, "no_field": "In r²SCAN the band takes another way, or is too irregular for one.", "r²SCAN+rVV10": {"tetragonal_minimum": "none, so the band may pass by other structures", "anions'_mean_travel_against_the_cations_A": 0.549, "effective_charge_of_an_anion_over_that_travel_e": -1.92, "images": {"charge_switched_uC_per_cm2": [0.0, 7.8, 15.6, 23.5, 32.9, 45.2, 51.1, 56.4, 69.2, 78.5, 86.4, 94.2, 102.0], "energy_meV_per_formula_unit": [0.0, 8.1, 28.3, 53.0, 71.5, 76.9, 78.3, 76.5, 70.9, 52.3, 28.0, 8.2, 0.2], "largest_force_left_eV_per_A": 0.04}}, "top": {"r²SCAN+rVV10": {"a_b_c_A": [5.22, 5.06, 5.043], "volume_per_cation_site_A3": 33.31, "by_element": {"Sn": {"coordination": 5.4, "bond_A": 2.067, "bader_charge_e": 2.58}, "Hf": {"coordination": 6.4, "bond_A": 2.127, "bader_charge_e": 2.74}, "O": {"coordination": 3.1, "bond_A": 2.12, "bader_charge_e": -1.36}}, "mean_anion_shifts_from_fluorite_A": {"tetragonal_along_a": 0.302, "polar_along_c": -0.002, "antipolar_along_c": -0.005}}, "gap_eV": {"r²SCAN+rVV10": 4.32, "HSE06": 5.39}}}, "with the layers changing roles": {"motion": "The spacer layers turn polar as the polar ones turn into spacers. Halfway is the Pbcn structure, or the tetragonal one where the antipolar shift vanishes.", "barrier_meV_per_formula_unit": {"r²SCAN+rVV10": 49.3, "PBEsol": 50.3, "HSE06": 10.7}, "HSE06_along_the_band": {"about": "The r²SCAN+rVV10 top is image 3, where the start is 0. HSE06 was run on each inner image whose r²SCAN+rVV10 energy over the start is positive and exceeds 80% of HSE06's at that top, and its highest counts as its top. Its own path wasn't relaxed.", "energy_by_image_meV_per_formula_unit": {"1": -0.4, "2": 10.7, "3": 7.8, "4": -8.0, "5": -32.6, "6": -50.4, "7": -34.0, "8": -9.9, "9": 5.9, "10": 9.1, "11": -0.9}}, "polarisation_uC_per_cm2": {"r²SCAN+rVV10": 50.6, "r²SCAN": 46.7, "PBEsol": 50.7, "LDA": 53.9}, "steepest_slope_as_a_field_there_and_back_MV_per_cm": {"r²SCAN+rVV10": [13.2, 13.5], "r²SCAN": [17.3, 18.8], "PBEsol": [12.9, 13.3], "LDA": [15.5, 15.1]}, "reversed_state's_energy_meV_per_formula_unit": {"r²SCAN+rVV10": 0.7, "r²SCAN": 0.2, "PBEsol": 0.8, "LDA": 1.1}, "antipolar_shift_near_halfway_A": {"r²SCAN+rVV10": 0.4, "r²SCAN": 0.4, "PBEsol": 0.4, "LDA": 0.39}, "r²SCAN+rVV10": {"anions'_mean_travel_against_the_cations_A": 0.544, "effective_charge_of_an_anion_over_that_travel_e": -1.92, "images": {"charge_switched_uC_per_cm2": [0.0, 9.7, 21.6, 33.8, 40.1, 45.9, 50.5, 55.2, 60.9, 67.2, 79.6, 91.4, 101.2], "energy_meV_per_formula_unit": [0.0, 10.3, 35.5, 49.4, 43.6, 29.1, 19.6, 28.3, 42.6, 48.5, 34.6, 10.5, 0.7], "largest_force_left_eV_per_A": 0.03}}, "top": {"r²SCAN+rVV10": {"a_b_c_A": [5.487, 4.987, 5.113], "volume_per_cation_site_A3": 34.98, "by_element": {"Sn": {"coordination": 5.9, "bond_A": 2.065, "bader_charge_e": 2.61}, "Hf": {"coordination": 5.8, "bond_A": 2.088, "bader_charge_e": 2.74}, "O": {"coordination": 2.9, "bond_A": 2.085, "bader_charge_e": -1.36}}, "mean_anion_shifts_from_fluorite_A": {"tetragonal_along_a": 0.475, "polar_along_c": 0.102, "antipolar_along_c": 0.311}}, "gap_eV": {"r²SCAN+rVV10": 4.81, "HSE06": 5.92}}}, "across the cation planes": {"motion": "The threefold oxygens go on through a plane of cations, by the Pbcm structure. That moves charge the opposite way to the other two routes.", "barrier_meV_per_formula_unit": {"r²SCAN+rVV10": 164.6, "r²SCAN": 179.8, "PBEsol": 166.4, "LDA": 161.4, "HSE06": 195.3}, "polarisation_uC_per_cm2": {"r²SCAN+rVV10": 71.1, "r²SCAN": 73.8, "PBEsol": 71.0, "LDA": 70.0}, "steepest_slope_as_a_field_there_and_back_MV_per_cm": {"r²SCAN+rVV10": [16.7, 16.7], "r²SCAN": [17.3, 17.4], "PBEsol": [16.9, 16.9], "LDA": [17.3, 17.3]}, "reversed_state's_energy_meV_per_formula_unit": {"r²SCAN+rVV10": 0.2, "r²SCAN": 0.3, "PBEsol": 0.2, "LDA": 0.2}, "r²SCAN+rVV10": {"anions'_mean_travel_against_the_cations_A": 0.715, "effective_charge_of_an_anion_over_that_travel_e": -2.06, "images": {"charge_switched_uC_per_cm2": [0.0, 8.6, 19.4, 33.5, 51.0, 71.2, 91.1, 108.7, 122.9, 133.8, 142.3], "energy_meV_per_formula_unit": [0.0, 10.9, 91.4, 141.0, 164.5, 141.5, 91.9, 43.6, 11.0, 0.2], "largest_force_left_eV_per_A": 0.05}}, "top": {"r²SCAN+rVV10": {"a_b_c_A": [5.253, 4.976, 4.944], "volume_per_cation_site_A3": 32.31, "by_element": {"Sn": {"coordination": 5.9, "bond_A": 2.078, "bader_charge_e": 2.59}, "Hf": {"coordination": 6.2, "bond_A": 2.118, "bader_charge_e": 2.72}, "O": {"coordination": 3.1, "bond_A": 2.1, "bader_charge_e": -1.35}}, "mean_anion_shifts_from_fluorite_A": {"tetragonal_along_a": 0.368, "polar_along_c": 0.618, "antipolar_along_c": 0.618}}, "gap_eV": {"r²SCAN+rVV10": 4.38, "HSE06": 5.36}}}}, "easiest_uniform_route": {"r²SCAN+rVV10": "with the layers changing roles", "PBEsol": "with the layers changing roles", "LDA": "by the tetragonal structure", "HSE06": "with the layers changing roles"}, "lowest_free_path_found": {"search": "PET-MAD relaxed 14 paths, towards 3 reversed states. The one that was kept, by its r²SCAN+rVV10 top, began as the route with the layers changing roles, taken as a moving front. It has 2 high summits in PET-MAD, of which r²SCAN+rVV10 refined 1.", "barrier_meV_per_formula_unit": {"r²SCAN+rVV10": 46.3, "r²SCAN": 22.8, "PBEsol": 47.7, "HSE06": 3.9}, "PET-MAD": {"deepest_well_on_the_way_under_both_polar_states_meV_per_formula_unit": 22}, "r²SCAN+rVV10": {"barrier_eV_per_cell": 1.48, "barrier_over_the_lowest_uniform_one": 0.94, "rows_of_oxygen_at_the_top": {"under a fifth of the way": 3, "on their way": 13, "over four fifths of the way": 0}}, "top": {"r²SCAN+rVV10": {"a_b_c_A": [5.492, 4.981, 5.119], "volume_per_cation_site_A3": 35.01, "by_element": {"Sn": {"coordination": 5.9, "bond_A": 2.06, "bader_charge_e": 2.61}, "Hf": {"coordination": 5.8, "bond_A": 2.088, "bader_charge_e": 2.74}, "O": {"coordination": 2.9, "bond_A": 2.085, "bader_charge_e": -1.36}}, "mean_anion_shifts_from_fluorite_A": {"tetragonal_along_a": 0.478, "polar_along_c": 0.096, "antipolar_along_c": 0.311}}, "gap_eV": {"r²SCAN+rVV10": 4.9, "HSE06": 6.01}}}, "changes": {"from": "HfO2, stress-free", "the barrier to uniform reversal by the tetragonal structure, in meV per formula unit": {"r²SCAN+rVV10": -7.3, "r²SCAN": -9.5, "PBEsol": -9.5, "LDA": -7.8, "HSE06": -11.1, "methods_agree_on_the_sign": "yes"}, "the barrier to uniform reversal with the layers changing roles, in meV per formula unit": {"HSE06": -41.3, "methods_agree_on_the_sign": "yes"}, "the barrier to uniform reversal across the cation planes, in meV per formula unit": {"r²SCAN+rVV10": -3.1, "r²SCAN": -2.2, "PBEsol": -4.1, "LDA": -4.8, "HSE06": -4.8, "methods_agree_on_the_sign": "yes"}, "the barrier on the lowest free path found, in meV per formula unit": {"r²SCAN+rVV10": -14.6, "r²SCAN": -42.6, "PBEsol": -12.3, "methods_agree_on_the_sign": "no", "note": "The two paths lead to different reversed states, by different routes, which the methods can rank differently."}, "the polarisation that reverses by the tetragonal structure, in μC/cm²": {"r²SCAN+rVV10": -2.9, "r²SCAN": -4.5, "PBEsol": -3.4, "LDA": -2.8, "methods_agree_on_the_sign": "yes"}, "the polarisation that reverses across the cation planes, in μC/cm²": {"r²SCAN+rVV10": 2.9, "r²SCAN": 4.5, "PBEsol": 3.3, "LDA": 2.6, "methods_agree_on_the_sign": "yes"}}, "r²SCAN+rVV10_structure_at_the_top_with_the_layers_changing_roles": {"cell_A": [[10.975, 0.0, 0.0], [0.0, 9.974, 0.0], [0.0, 0.0, 10.226]], "fractional_positions": {"Sn": "0.0315 0.0001 0.0160; 0.2158 0.5020 0.2654; 0.5333 0.4993 0.5175; 0.4708 0.7476 0.7615", "Hf": "0.0225 0.0067 0.5081; 0.9778 0.2441 0.2588; 0.9740 0.2439 0.7613; 0.0232 0.5066 0.0063; 0.0195 0.5002 0.5152; 0.9732 0.7452 0.2617; 0.9797 0.7518 0.7619; 0.2305 0.0046 0.2628; 0.2265 0.0051 0.7591; 0.2751 0.2535 0.0158; 0.2736 0.2456 0.5105; 0.2279 0.5026 0.7591; 0.2745 0.7450 0.0113; 0.2717 0.7445 0.5077; 0.5213 0.0038 0.0152; 0.5227 0.0026 0.5091; 0.4805 0.2534 0.2642; 0.4726 0.2443 0.7616; 0.5234 0.5089 0.0057; 0.4766 0.7443 0.2613; 0.7273 0.0030 0.2591; 0.7229 0.0028 0.7635; 0.7721 0.2483 0.0117; 0.7727 0.2412 0.5090; 0.7260 0.5040 0.2591; 0.7325 0.5035 0.7621; 0.7732 0.7476 0.0093; 0.7746 0.7494 0.5134", "O": "0.1591 0.1275 0.1170; 0.0967 0.1309 0.3675; 0.1552 0.1312 0.6186; 0.0825 0.1191 0.8645; 0.0723 0.3944 0.1732; 0.1758 0.3948 0.4300; 0.0715 0.3962 0.6795; 0.1764 0.3960 0.9246; 0.1608 0.6248 0.1164; 0.0863 0.6244 0.3680; 0.1600 0.6246 0.6154; 0.0970 0.6322 0.8675; 0.0736 0.8942 0.1811; 0.1780 0.8974 0.4261; 0.0743 0.8967 0.6720; 0.1776 0.8951 0.9259; 0.4102 0.1313 0.1179; 0.3470 0.1238 0.3672; 0.4039 0.1162 0.6190; 0.3336 0.1289 0.8675; 0.3233 0.3616 0.1820; 0.4289 0.3566 0.4319; 0.3217 0.3524 0.6760; 0.4273 0.3561 0.9270; 0.4142 0.6309 0.1106; 0.3321 0.6281 0.3563; 0.4129 0.6214 0.6124; 0.3473 0.6194 0.8669; 0.3248 0.8595 0.1718; 0.4252 0.8535 0.4263; 0.3205 0.8496 0.6780; 0.4263 0.8581 0.9244; 0.6585 0.1283 0.1171; 0.5958 0.1295 0.3681; 0.6553 0.1250 0.6172; 0.5845 0.1244 0.8671; 0.5737 0.3979 0.1711; 0.6766 0.3912 0.4234; 0.5737 0.3934 0.6832; 0.6786 0.4004 0.9270; 0.6586 0.6308 0.1182; 0.5855 0.6205 0.3665; 0.6671 0.6181 0.6122; 0.5967 0.6357 0.8632; 0.5722 0.8974 0.1796; 0.6764 0.8947 0.4246; 0.5734 0.8890 0.6733; 0.6768 0.8992 0.9309; 0.9090 0.1189 0.1129; 0.8472 0.1167 0.3682; 0.9061 0.1207 0.6172; 0.8305 0.1334 0.8606; 0.8230 0.3508 0.1801; 0.9272 0.3513 0.4253; 0.8241 0.3561 0.6706; 0.9265 0.3557 0.9268; 0.9077 0.6208 0.1167; 0.8374 0.6244 0.3669; 0.9118 0.6274 0.6178; 0.8482 0.6233 0.8680; 0.8219 0.8524 0.1763; 0.9276 0.8540 0.4273; 0.8231 0.8552 0.6796; 0.9270 0.8598 0.9276"}}, "notes_on_the_results": {"doubts": ["On the free path HSE06 has only a point at the r²SCAN+rVV10 top, and is much lower there. Its own top may lie elsewhere on that path and be higher.", "The free path's top lies at 0.70 eV a cell in PET-MAD and 1.48 in r²SCAN+rVV10, where an atom has moved 0.09 Å from the path. So the search is a poor guide here, and it wasn't tested that this saddle still joins the two states."]}, "run_times": ["tighter r²SCAN+rVV10 relaxations of the phases in our DFT code, 15 runs (96 atoms): 68 to 213 s each on 8 vCPUs (AMD EPYC, Intel Xeon).", "one route's r²SCAN+rVV10 relaxations and elastic bands in our DFT code, with starts and steps from PET-MAD, 3 runs (96 atoms): 873 to 1,998 s each on 8 vCPUs (AMD EPYC).", "a search for paths with PET-MAD, and its r²SCAN+rVV10 saddles in our DFT code, 2 runs (96 atoms): 699 to 1,230 s each on 16 vCPUs (AMD EPYC).", "r²SCAN+rVV10 single points in our DFT code, with a search for lower electronic states and Bader charges (96 atoms): 981 s on 16 vCPUs (AMD EPYC).", "the phases, bands and saddle relaxed again in r²SCAN, in our DFT code, with steps from PET-MAD (96 atoms): 3,336 s on 8 vCPUs (AMD EPYC).", "tighter r²SCAN relaxations of the phases in our DFT code (96 atoms): 241 s on 8 vCPUs (AMD EPYC).", "r²SCAN single points in our DFT code, with a search for lower electronic states (96 atoms): 705 s on 16 vCPUs (Intel Xeon).", "the phases, bands and saddle relaxed again in PBEsol, in our DFT code, with steps from PET-MAD (96 atoms): 1,692 s on 8 vCPUs (AMD EPYC).", "tighter PBEsol relaxations of the phases in our DFT code (96 atoms): 185 s on 8 vCPUs (AMD EPYC).", "PBEsol single points in our DFT code, with a search for lower electronic states (96 atoms): 151 s on 16 vCPUs (AMD EPYC).", "the phases, bands and saddle relaxed again in LDA, in our DFT code, with steps from PET-MAD (96 atoms): 1,812 s on 8 vCPUs (AMD EPYC).", "tighter LDA relaxations of the phases in our DFT code (96 atoms): 426 s on 8 vCPUs (AMD EPYC).", "LDA single points in our DFT code, with a search for lower electronic states (96 atoms): 156 s on 16 vCPUs (AMD EPYC).", "HSE06 single points in our DFT code, with a search for lower electronic states (96 atoms): 98 s on one H200.", "r²SCAN+rVV10 single points in our DFT code, with a search for lower electronic states and Berry phases (96 atoms): 1,345 s on 16 vCPUs (AMD EPYC).", "r²SCAN single points in our DFT code, with a search for lower electronic states and Berry phases (96 atoms): 1,209 s on 16 vCPUs (AMD EPYC).", "PBEsol single points in our DFT code, with a search for lower electronic states and Berry phases (96 atoms): 569 s on 16 vCPUs (AMD EPYC).", "LDA single points in our DFT code, with a search for lower electronic states and Berry phases (96 atoms): 380 s on 16 vCPUs (AMD EPYC).", "r²SCAN+rVV10 single points in our DFT code, with a search for lower electronic states, 2 runs (96 atoms): 201 to 209 s each on 16 vCPUs (AMD EPYC).", "HSE06 single points in our DFT code, with a search for lower electronic states (96 atoms): 97 s on one H100."]}